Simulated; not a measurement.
{"formula": "Li2In2SiSe6", "space_group": "Cc", "property": "the band gap in LAK, TASK, mTASK or HLE17, semilocal stand-ins for a hybrid", "method": {"name": "a meta-GGA made for gaps, starting from the crystal as relaxed in r²SCAN+rVV10", "program": "VASP 6.6.1", "settings": {"functional": "LAK"}, "run_in": "LAK", "in_general": "Each meta-GGA is self-consistent on the ground state's structure and magnetic order, without spin–orbit coupling. In our tests against measured gaps, mean errors for s–p semiconductors and wide-gap insulators were: TASK +0.1 and −0.5 eV, mTASK +0.4 and +0.5, LAK −0.2 and −2.4, HLE17 −0.3 and −1.7, and r²SCAN −0.6 and −2.5. All were low for oxides with empty d shells, and TASK averaged −0.7 in oxides and fluorides. VASP gives the levels, and our own scripts find the band edges. Any check in GPAW calls Libxc through a wrapper of our own for LAK and HLE17, and makes some of its PAW files afresh."}, "structure": {"cell": {"a": 12.67, "b": 7.368, "c": 12.614, "beta": 109.92}, "sites": [["Li", "4a", 0, 0.1016, 0], ["Li", "4a", 0.2102, 0.3007, 0.6654], ["In", "4a", 0.0222, 0.4035, 0.3127], ["In", "4a", 0.3441, 0.0674, 0.0095], ["Si", "4a", 0.2749, 0.2328, 0.2516], ["Se", "4a", 0.0178, 0.2544, 0.4978], ["Se", "4a", 0.1979, 0.2638, 0.0627], ["Se", "4a", 0.2044, 0.0191, 0.8029], ["Se", "4a", 0.2305, 0.4795, 0.335], ["Se", "4a", 0.3959, 0.2364, 0.6222], ["Se", "4a", 0.4635, 0.2485, 0.3021]], "relaxed_in": "r²SCAN+rVV10", "starting_structure": "a measured one from the Crystallography Open Database"}, "values": {"band_gap_in_LAK_in_eV": 2.27, "excess_of_the_least_direct_gap_over_the_band_gap_in_LAK_in_eV": 0}, "notes_on_the_results": {"notes": ["Band gap in LAK, by VASP, on the structure that r²SCAN+rVV10 gave: 2.27 eV, direct, at Γ.", "Band gap in r²SCAN+rVV10 itself, by our DFT code in the ground state: 1.95 eV, direct, at Γ."]}, "run_times": {"this_calculation": ["VASP, LAK ground state and band-edge search (22 atoms, 24 k-points): 18 min on 16 vCPUs (AMD EPYC)."]}}